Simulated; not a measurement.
{"molecule": "TaCpCl4", "what": "How tetrachloro(cyclopentadienyl)tantalum ionises, takes up an electron and breaks into ions, in the gas", "formula": "C5H5Cl4Ta", "ligands": {"Cp": "cyclopentadienyl"}, "about": "Each species is calculated as one molecule in vacuum, in its lowest form found. Molecules are chosen to fill series, and some have never been made.", "series": ["The ions of TaCl4X, in the gas", "Ions by the loss of X from TaCl4X, in the gas", "Ions by the loss of Cl from TaCl4X, in the gas"], "method": {"program": "PySCF 2.15.1, with density fitting. Our own code converges most of its orbitals, by direct minimisation, moves the atoms, and does some of its sums in a faster order.", "structures": "Relaxed in ωB97X-D3(BJ) and def2-TZVP (def2-SVP on C and H past 12 atoms), with core potentials beyond Kr, and with diffuse s and p functions for an anion. Differences of its forces gave the harmonic vibrations. Hirshfeld's charges and spins rest on spherical, spin-restricted Hartree–Fock atoms in their ground configurations, with fractional fillings.", "search": "A neutral's shapes, conformers and spins were searched with the learned potential OrbMol-v2, and then with DFT. Each ion was relaxed in its likely spins, first in def2-SVP, from the neutral's structure, from forms that the potential proposed and, with up to 8 atoms, from stretched and bent ones. It's the lowest form that any start reached, even if its bonds changed. Other isomers weren't searched for, and may lie lower.", "energies": "Differences of single points on those structures, with all electrons and scalar relativity (X2C), in x2c-TZVPPall with diffuse s, p and d functions (on H, x2c-TZVPall with a diffuse s). Each electronic state is the lowest found in ωB97X-D3(BJ), and the other methods start from it. Open shells are unrestricted, and so is a singlet where that was found to lower it. The main method is ωB97M-V, whose VV10 term is added after convergence, and B2GP-PLYP is a double hybrid. Each species has the spin that is lowest in ωB97M-V, unless all three other functionals put another lower. PBE0, and r²SCAN more so, tend to spread a hole or an extra electron too widely, which makes such ions too stable. An anion counts only if it holds its electron, in ωB97M-V and at its own structure, since the energy of one that doesn't depends on the basis.", "shared_terms": "Every method's value includes the same spin–orbit shift, from two-component X2C with Boettger's screening, in a split-valence basis, with 30% exact and 70% non-collinear Slater exchange, whose spin part is scaled where a transition metal's spin would otherwise change. In tests that scaling itself lowered a state by up to 0.14 eV (2% of an ionisation energy), and which states had it isn't recorded. The shift can also miss much of a degenerate level's lowering, which matters most in small radicals of heavy metals. Adiabatic values and thresholds are for 0 K, with the same unscaled zero-point energies. Vertical ones have none. An affinity is positive where the anion lies below the neutral.", "neutrals_whose_search_was_refined_in_PBE0-D3(BJ)_in_dft": ["TaCpCl4", "TaCl4", "Cp", "TaCpCl3"]}, "checks_against_measurements": ["On 24 measured vertical ionisation energies of transition metals' compounds (d⁰ and d¹⁰ halides and oxides, metallocenes and two carbonyls), ωB97M-V is off by a mean of 0.22 eV (2.3%), which passes the limit of 5% that was set beforehand, as do its trends. It had no case like this one, so this counts as unchecked.", "On 23 measured adiabatic ionisation energies of transition metals' compounds (small oxides, carbonyls, Cp compounds and three monofluorides), ωB97M-V is off by a mean of 0.22 eV (2.9%), which passes the limit of 5% that was set beforehand, as do its trends. It had no case like this one, so this counts as unchecked.", "On 36 measured adiabatic electron affinities of transition metals' compounds (mostly oxides and carbonyls, with only two halides), ωB97M-V is off by a mean of 0.20 eV (9.8%), which passes the limit of 12% that was set beforehand, as do its trends. It had no case like this one, so this counts as unchecked.", "On 14 measured vertical detachment energies (two thirds of them of metal halides' closed-shell anions), ωB97M-V is off by a mean of 0.13 eV (2.7%), but that is too few to judge. It gave no value for 1 more. Its mean signed error is -2.0%, and its largest is 0.22 eV. Its differences between related molecules are 17% off, and 5 of the 5 that are clearly not zero have the right sign. The other methods' mean errors are PBE0-D3(BJ) 11.1% on 14, r²SCAN-D4 15.0% on 14, B2GP-PLYP-D3(BJ) 5.4% on 14, CCSD(T) 1.2% on 14.", "On 16 measured thresholds of dissociative ionisation (of halomethanes, three hydrides and three carbonyls), ωB97M-V is off by a mean of 0.25 eV (2.1%), which passes the limit of 3% that was set beforehand, as do its trends. It had no case like this one, so this counts as unchecked.", "Vertical affinities and the other thresholds have no check of their own."], "check_of_the_search": "120 of these molecules, of up to 25 atoms, were drawn at random and calculated again from other starts, with twice the search. Of 63 main-group ones, 59 kept their ionisation energies and adiabatic affinity within 0.05 eV (about 0.5% of an ionisation energy), and in 1 a value changed by over 0.2 eV or only one search found the ion. Of 57 with a transition metal, 54 kept their ionisation energies and adiabatic affinity within 0.05 eV (about 0.5% of an ionisation energy), and in none a value changed by over 0.2 eV or only one search found the ion.", "check_in_a_second_code": "Psi4 1.11 repeated ωB97M-V's single points for 56 small molecules drawn at random, from its own first guess and with no search for the electronic state. Of 99 adiabatic ionisation energies and affinities, 88 agree within 0.02 eV (about 0.2% of an ionisation energy, or 1% of an affinity), and 9 differ by over 0.1 eV. In 8 of those Psi4's total energies are the higher, as they would be if it stopped in a higher state. The median difference is 0.3 meV. ", "doubts": ["Some of these results are doubtful; see the notes after them."], "ionisation": {"vertical_ionisation_energy": {"eV": {"ωB97M-V": 10.03, "PBE0-D3(BJ)": 9.56, "r²SCAN-D4": 9.3, "B2GP-PLYP-D3(BJ)": 9.86}, "agreement": "They agree on its sign, and span 0.73 eV (7% of ωB97M-V's).", "of_which_eV": {"spin–orbit": -0.01}}, "adiabatic_ionisation_energy": {"eV": {"ωB97M-V": 9.24, "PBE0-D3(BJ)": 9.06, "r²SCAN-D4": 9.03, "B2GP-PLYP-D3(BJ)": 9.19}, "agreement": "They agree on its sign, and span 0.21 eV (2% of ωB97M-V's).", "of_which_eV": {"zero-point": 0.0, "spin–orbit": -0.01}}, "the_ion's_relaxation_from_the_neutral's_structure_in_ωB97M-V_eV": -0.79, "the_orbital_that_is_emptied_in_ωB97M-V": {"percent_on": {"Cl 3p": 89, "C 2p": 10}, "rms_radius_Å": 2.5, "without_that_electron_it_is_a": "doublet"}}, "attachment": {"vertical_electron_affinity": {"eV": {"ωB97M-V": 2.17, "PBE0-D3(BJ)": 2.02, "r²SCAN-D4": 1.92, "B2GP-PLYP-D3(BJ)": 1.95}, "agreement": "They agree on its sign, and span 0.25 eV (12% of ωB97M-V's).", "of_which_eV": {"spin–orbit": 0.01}}, "adiabatic_electron_affinity": {"eV": {"ωB97M-V": 2.44, "PBE0-D3(BJ)": 2.26, "r²SCAN-D4": 2.19, "B2GP-PLYP-D3(BJ)": 2.21}, "agreement": "They agree on its sign, and span 0.25 eV (10% of ωB97M-V's).", "of_which_eV": {"zero-point": 0.04, "spin–orbit": 0.01}}, "anion's_vertical_detachment_energy": {"eV": {"ωB97M-V": 2.61, "PBE0-D3(BJ)": 2.45, "r²SCAN-D4": 2.35, "B2GP-PLYP-D3(BJ)": 2.38}, "agreement": "They agree on its sign, and span 0.26 eV (10% of ωB97M-V's).", "of_which_eV": {"spin–orbit": 0.01}}, "the_ion's_relaxation_from_the_neutral's_structure_in_ωB97M-V_eV": -0.23, "the_extra_electron's_orbital_in_the_relaxed_anion_in_ωB97M-V": {"percent_on": {"Ta 5d": 64, "Cl 3p": 20, "C 2p": 9, "beyond the free atoms' filled and partly filled shells": 6}, "rms_radius_Å": 1.8, "without_that_electron_it_is_a": "singlet"}}, "breaking": {"a_threshold_is": "The least energy that an electron has to bring, for two parts at rest in their lowest forms. An ion can appear later than that, since no barrier or rate of breaking is calculated, and attachment happens only at the molecule's resonances, which aren't calculated either. A negative threshold means that the step gives out energy. To break a bond into neutrals or an ion pair, an electron usually has to excite the molecule first, which can take several eV more than the energy given. Only the breaks that are listed were calculated, and another, such as one within a ligand or the loss of H2 or HX, may need less.", "breaks": [{"parts": [{"species": "TaCl4", "name": "tantalum tetrachloride", "spins": {"TaCl4": "doublet", "TaCl4⁺": "singlet", "TaCl4⁻": "triplet"}, "in_ωB97M-V_eV": {"adiabatic ionisation energy": 7.26, "adiabatic electron affinity": 1.92}}, {"species": "Cp", "name": "cyclopentadienyl radical", "spins": {"Cp": "doublet", "Cp⁺": "triplet", "Cp⁻": "singlet"}, "in_ωB97M-V_eV": {"adiabatic ionisation energy": 8.32, "adiabatic electron affinity": 1.78}}], "thresholds": [{"bond dissociation energy at 0 K": "TaCpCl4 → TaCl4 + Cp", "eV": {"ωB97M-V": 2.87, "PBE0-D3(BJ)": 2.9, "r²SCAN-D4": 2.74, "B2GP-PLYP-D3(BJ)": 3.2}, "agreement": "They agree on its sign, and span 0.46 eV (16% of ωB97M-V's).", "of_which_eV": {"zero-point": -0.23, "spin–orbit": 0.0}}, {"dissociative ionisation": "e⁻ + TaCpCl4 → TaCl4⁺ + Cp + 2 e⁻", "eV": {"ωB97M-V": 10.13, "PBE0-D3(BJ)": 10.03, "r²SCAN-D4": 9.76, "B2GP-PLYP-D3(BJ)": 10.23}, "agreement": "They agree on its sign, and span 0.47 eV (5% of ωB97M-V's).", "of_which_eV": {"zero-point": -0.21, "spin–orbit": 0.02}, "dissociation_energy_of_TaCpCl4⁺_into_these_in_ωB97M-V_eV": 0.88}, {"dissociative ionisation": "e⁻ + TaCpCl4 → TaCl4 + Cp⁺ + 2 e⁻", "eV": {"ωB97M-V": 11.19, "PBE0-D3(BJ)": 11.14, "r²SCAN-D4": 10.93, "B2GP-PLYP-D3(BJ)": 11.39}, "agreement": "They agree on its sign, and span 0.46 eV (4% of ωB97M-V's).", "of_which_eV": {"zero-point": -0.15, "spin–orbit": 0.0}, "dissociation_energy_of_TaCpCl4⁺_into_these_in_ωB97M-V_eV": 1.95}, {"dissociative attachment": "e⁻ + TaCpCl4 → TaCl4⁻ + Cp", "eV": {"ωB97M-V": 0.95, "PBE0-D3(BJ)": 1.11, "r²SCAN-D4": 1.04, "B2GP-PLYP-D3(BJ)": 1.46}, "agreement": "They agree on its sign, and span 0.51 eV (54% of ωB97M-V's).", "of_which_eV": {"zero-point": -0.26, "spin–orbit": -0.03}, "dissociation_energy_of_TaCpCl4⁻_into_these_in_ωB97M-V_eV": 3.39}, {"dissociative attachment": "e⁻ + TaCpCl4 → TaCl4 + Cp⁻", "eV": {"ωB97M-V": 1.09, "PBE0-D3(BJ)": 1.17, "r²SCAN-D4": 1.05, "B2GP-PLYP-D3(BJ)": 1.37}, "agreement": "They agree on its sign, and span 0.32 eV (29% of ωB97M-V's).", "of_which_eV": {"zero-point": -0.23, "spin–orbit": 0.0}, "dissociation_energy_of_TaCpCl4⁻_into_these_in_ωB97M-V_eV": 3.53}, {"ion pair": "e⁻ + TaCpCl4 → TaCl4⁺ + Cp⁻ + e⁻", "eV": {"ωB97M-V": 8.35, "PBE0-D3(BJ)": 8.3, "r²SCAN-D4": 8.07, "B2GP-PLYP-D3(BJ)": 8.39}, "agreement": "They agree on its sign, and span 0.32 eV (4% of ωB97M-V's).", "of_which_eV": {"zero-point": -0.21, "spin–orbit": 0.02}}]}, {"parts": [{"species": "TaCpCl3", "name": "trichloro(cyclopentadienyl)tantalum", "spins": {"TaCpCl3": "doublet", "TaCpCl3⁺": "singlet", "TaCpCl3⁻": "triplet"}, "in_ωB97M-V_eV": {"adiabatic ionisation energy": 6.43, "adiabatic electron affinity": 1.49}}, {"species": "Cl", "name": "chlorine atom", "spins": {"Cl": "doublet", "Cl⁺": "triplet", "Cl⁻": "singlet"}, "in_ωB97M-V_eV": {"adiabatic ionisation energy": 12.99, "adiabatic electron affinity": 3.59}}], "thresholds": [{"bond dissociation energy at 0 K": "TaCpCl4 → TaCpCl3 + Cl", "eV": {"ωB97M-V": 3.27, "PBE0-D3(BJ)": 3.32, "r²SCAN-D4": 3.4, "B2GP-PLYP-D3(BJ)": 3.45}, "agreement": "They agree on its sign, and span 0.18 eV (6% of ωB97M-V's).", "of_which_eV": {"zero-point": -0.08, "spin–orbit": -0.08}}, {"dissociative ionisation": "e⁻ + TaCpCl4 → TaCpCl3⁺ + Cl + 2 e⁻", "eV": {"ωB97M-V": 9.69, "PBE0-D3(BJ)": 9.65, "r²SCAN-D4": 9.67, "B2GP-PLYP-D3(BJ)": 9.66}, "agreement": "They agree on its sign, and span 0.04 eV (0% of ωB97M-V's).", "of_which_eV": {"zero-point": -0.04, "spin–orbit": -0.04}, "dissociation_energy_of_TaCpCl4⁺_into_these_in_ωB97M-V_eV": 0.45}, {"dissociative ionisation": "e⁻ + TaCpCl4 → TaCpCl3 + Cl⁺ + 2 e⁻", "eV": {"ωB97M-V": 16.25, "PBE0-D3(BJ)": 16.29, "r²SCAN-D4": 16.42, "B2GP-PLYP-D3(BJ)": 16.34}, "agreement": "They agree on its sign, and span 0.17 eV (1% of ωB97M-V's).", "of_which_eV": {"zero-point": -0.08, "spin–orbit": -0.05}, "dissociation_energy_of_TaCpCl4⁺_into_these_in_ωB97M-V_eV": 7.01}, {"dissociative attachment": "e⁻ + TaCpCl4 → TaCpCl3⁻ + Cl", "eV": {"ωB97M-V": 1.78, "PBE0-D3(BJ)": 1.92, "r²SCAN-D4": 2.04, "B2GP-PLYP-D3(BJ)": 2.11}, "agreement": "They agree on its sign, and span 0.33 eV (19% of ωB97M-V's).", "of_which_eV": {"zero-point": -0.13, "spin–orbit": -0.07}, "dissociation_energy_of_TaCpCl4⁻_into_these_in_ωB97M-V_eV": 4.22}, {"dissociative attachment": "e⁻ + TaCpCl4 → TaCpCl3 + Cl⁻", "eV": {"ωB97M-V": -0.32, "PBE0-D3(BJ)": -0.2, "r²SCAN-D4": -0.17, "B2GP-PLYP-D3(BJ)": -0.06}, "agreement": "They agree on its sign, and span 0.26 eV (81% of ωB97M-V's).", "of_which_eV": {"zero-point": -0.08, "spin–orbit": -0.04}, "dissociation_energy_of_TaCpCl4⁻_into_these_in_ωB97M-V_eV": 2.12}, {"ion pair": "e⁻ + TaCpCl4 → TaCpCl3⁺ + Cl⁻ + e⁻", "eV": {"ωB97M-V": 6.11, "PBE0-D3(BJ)": 6.13, "r²SCAN-D4": 6.1, "B2GP-PLYP-D3(BJ)": 6.15}, "agreement": "They agree on its sign, and span 0.05 eV (1% of ωB97M-V's).", "of_which_eV": {"zero-point": -0.04, "spin–orbit": 0.0}}]}], "notes": ["In ωB97M-V the lowest dissociative ionisation here is e⁻ + TaCpCl4 → TaCpCl3⁺ + Cl + 2 e⁻, at 9.69 eV. It's the lowest in the other methods too.", "In ωB97M-V the lowest dissociative attachment here is e⁻ + TaCpCl4 → TaCpCl3 + Cl⁻, at -0.32 eV. It's the lowest in the other methods too."]}, "structures": [{"species": "TaCpCl4", "spin": "singlet", "in_ωB97X-D3(BJ)": {"parts": [{"part": "Ta", "count": 1, "Hirshfeld_charge_e": 0.56}, {"part": "Cp", "count": 1, "distances_Å": {"Ta–C": [2.395, 2.397, 2.41, 2.411, 2.419]}, "Hirshfeld_charge_e": 0.23}, {"part": "Cl", "count": 4, "distances_Å": {"Ta–Cl": 2.349}, "Hirshfeld_charge_e": -0.2}], "angles_degrees": {"Cl–Ta–Cl": [84, 142], "Cl–Ta–Cp": [109, 110]}, "zero_point_energy_eV": 2.503, "atoms_Å": "Ta 0.000 0.000 0.000; C 1.732 1.507 0.738; C 0.949 1.193 1.878; C 1.092 -0.193 2.140; C 1.961 -0.737 1.161; C 2.358 0.314 0.294; H 1.797 2.481 0.256; H 0.315 1.885 2.428; H 0.580 -0.751 2.921; H 2.220 -1.789 1.050; H 2.976 0.211 -0.597; Cl 0.679 -1.555 -1.625; Cl 0.007 1.504 -1.804; Cl -1.868 1.237 0.702; Cl -1.193 -1.823 0.876"}}, {"species": "TaCpCl4⁺", "spin": "doublet", "⟨S²⟩_in_ωB97M-V": 0.76, "starts_relaxed": {"by the learned potential": 23, "by DFT": 2}, "in_ωB97X-D3(BJ)": {"parts": [{"part": "Ta", "count": 1, "Hirshfeld_charge_e": 0.58, "Hirshfeld_spin": 0.0}, {"part": "Cp", "count": 1, "distances_Å": {"Ta–C": [2.376, 2.384, 2.387, 2.395, 2.4]}, "Hirshfeld_charge_e": 0.42, "Hirshfeld_spin": 0.01}, {"part": "Cl", "count": 2, "distances_Å": {"Ta–Cl": 2.264}, "Hirshfeld_charge_e": -0.06, "Hirshfeld_spin": 0.0}, {"part": "Cl", "count": 2, "distances_Å": {"Ta–Cl": 2.45}, "Hirshfeld_charge_e": 0.06, "Hirshfeld_spin": 0.49}], "angles_degrees": {"Cl–Ta–Cl": [62, 86, 96, 133, 134], "Cl–Ta–Cp": [110, 112]}, "zero_point_energy_eV": 2.503, "atoms_Å": "Ta 0.000 0.000 0.000; C 1.563 1.647 0.778; C 0.864 1.154 1.912; C 1.180 -0.223 2.060; C 2.069 -0.583 1.012; C 2.307 0.575 0.220; H 1.508 2.662 0.384; H 0.178 1.724 2.541; H 0.791 -0.891 2.828; H 2.479 -1.577 0.832; H 2.921 0.618 -0.681; Cl 0.524 -1.679 -1.426; Cl -0.066 1.430 -1.989; Cl -1.614 1.846 -0.057; Cl -1.588 -1.150 1.132"}}, {"species": "TaCpCl4⁻", "spin": "doublet", "⟨S²⟩_in_ωB97M-V": 0.75, "starts_relaxed": {"by the learned potential": 23, "by DFT": 2}, "in_ωB97X-D3(BJ)": {"parts": [{"part": "Ta", "count": 1, "Hirshfeld_charge_e": 0.43, "Hirshfeld_spin": 0.69}, {"part": "Cp", "count": 1, "distances_Å": {"Ta–C": [2.315, 2.354, 2.364, 2.434, 2.441]}, "Hirshfeld_charge_e": -0.15, "Hirshfeld_spin": 0.14}, {"part": "Cl", "count": 4, "distances_Å": {"Ta–Cl": 2.424}, "Hirshfeld_charge_e": -0.32, "Hirshfeld_spin": 0.05}], "angles_degrees": {"Cl–Ta–Cl": [83, 84, 140], "Cl–Ta–Cp": [109, 111]}, "zero_point_energy_eV": 2.458, "atoms_Å": "Ta 0.000 0.000 0.000; C -1.931 -1.493 0.003; C -0.775 -2.190 -0.437; C 0.158 -2.218 0.644; C -0.434 -1.521 1.743; C -1.722 -1.082 1.337; H -2.785 -1.228 -0.616; H -0.604 -2.572 -1.441; H 1.161 -2.639 0.616; H 0.043 -1.305 2.697; H -2.390 -0.450 1.918; Cl 2.058 0.389 1.220; Cl 1.529 -0.498 -1.815; Cl -0.787 1.899 1.293; Cl -1.323 1.001 -1.773"}}], "notes_on_the_results": {"doubts": ["The singlet of TaCl4⁻ lies too close to its triplet to be sure of its spin.", "The methods disagree on the spin of TaCpCl3⁻: the singlet is lower in B2GP-PLYP-D3(BJ), by up to 0.11 eV. The relaxed TaCpCl3⁻ is taken as the triplet in every method."]}, "run_times": ["ωB97X-D3(BJ) relaxations of a neutral species, with its vibrations, and its single points in four functionals and with spin–orbit coupling, and its ions at that structure, its Hartree–Fock orbitals and its dipole in small fields, in PySCF (15 atoms): 1,155 s on 16 vCPUs (Intel Xeon).", "search over the ions' shapes, conformers and spins, with the learned potential OrbMol-v2, 4 runs (5 to 15 atoms): 27 to 99 s each on 4 vCPUs (AMD EPYC).", "ωB97X-D3(BJ) relaxations of a cation, with its vibrations, and its single points in four functionals and with spin–orbit coupling, in PySCF (15 atoms): 1,243 s on 16 vCPUs (AMD EPYC).", "ωB97X-D3(BJ) relaxations of an anion, with its vibrations, and its single points in four functionals and with spin–orbit coupling, in PySCF (15 atoms): 1,323 s on 16 vCPUs (AMD EPYC).", "ωB97X-D3(BJ) relaxations of a neutral species, with its vibrations, and its single points in four functionals and with spin–orbit coupling, and its ions at that structure, its Hartree–Fock orbitals and its dipole in small fields, in PySCF, 2 runs (5 to 14 atoms): 790 to 2,371 s each on 8 vCPUs (AMD EPYC).", "ωB97X-D3(BJ) relaxations of a cation, with its vibrations, and its single points in four functionals and with spin–orbit coupling, in PySCF, 2 runs (5 to 14 atoms): 286 to 1,299 s each on 8 vCPUs (AMD EPYC, Intel Xeon).", "ωB97X-D3(BJ) relaxations of an anion, with its vibrations, and its single points in four functionals and with spin–orbit coupling, in PySCF, 2 runs (5 to 14 atoms): 1,325 to 3,403 s each on 8 vCPUs (AMD EPYC).", "ωB97X-D3(BJ) relaxations of a neutral species, with its vibrations, and its single points in four functionals and with spin–orbit coupling, and its ions at that structure, its Hartree–Fock orbitals and its dipole in small fields, in PySCF, 2 runs (1 to 10 atoms): 20 to 519 s each on 4 vCPUs (AMD EPYC).", "ωB97X-D3(BJ) relaxations of a cation, with its vibrations, and its single points in four functionals and with spin–orbit coupling, in PySCF, 2 runs (1 to 10 atoms): 14 to 537 s each on 4 vCPUs (AMD EPYC).", "ωB97X-D3(BJ) relaxations of an anion, with its vibrations, and its single points in four functionals and with spin–orbit coupling, in PySCF, 2 runs (1 to 10 atoms): 13 to 441 s each on 4 vCPUs (AMD EPYC)."]}